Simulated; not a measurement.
{"formula": "La2Pd3AgGe4", "space_group": "P-4m2", "property": "relaxed structure and formation energy", "method": {"name": "r²SCAN", "program": "dft", "known_error": "On alloys and other crystals with few anions or none in our tests, it missed measured formation enthalpies by 0.05 eV per atom and volumes by 1.5% on average. Its competing phases and elements may have used any of our builds. Put on one zero, their energies agreed within 0.13 meV per atom in nine of ten, but about one magnetic run in fifty ended in another state."}, "notes": ["A learned potential took the relaxation's first steps, and DFT finished it. No distortion of lower symmetry was looked for, except any that an order of spins or orbitals brings, so the crystal may be unstable against one.", "The hull is built from a list of measured and predicted phases of these elements, in the same method. Most of those were relaxed by a learned potential and then loosely by DFT, which in a few left the potential's cell as it was.", "In our tests the cohesive energies of 22 transition metals missed by 0.4 eV per atom on average, and a compound carries its elements' errors in proportion.", "The states at the Fermi level are averaged over about 0.1 eV.", "A label such as Pd1 counts that element's sites, in the structure's order.", "The formation energy is relative to double hcp La, fcc Pd (ferromagnetic in r²SCAN, unlike the real metal; the moments lower that metal by about 10 meV per Pd atom), fcc Ag and diamond Ge.", "Our list of phases has no other structure of this formula, so none was compared."], "values": {"formation_energy_eV_per_atom": -0.78, "energy_above_hull_meV_per_atom": 17, "cohesive_energy_eV_per_atom": 4.63, "band_gap_eV": 0.0, "states_at_fermi_level_per_eV_per_atom": 0.43, "unenhanced_sommerfeld_coefficient_mJ_per_K2_per_mol_of_atoms": 1.01, "density_g_per_cm3": 8.34, "volume_Å3_per_atom": 19.83, "magnetic_order": "none", "dimensions_of_bonding": 3, "is_polar": false, "nearest_neighbours_Å": {"Pd–Ge": 2.49, "Ag–Ge": 2.61, "La–Ge": 3.33}, "neighbours": {"La": "8 Ge (4 at 3.33 and 4 at 3.35 Å), 6 Pd (4 at 3.36 and 2 at 3.41 Å) and 2 Ag at 3.41 Å", "Pd1": "4 Ge at 2.61 Å, 4 Ag at 3.11 Å and 4 La at 3.41 Å", "Pd2": "5 Ge (1 at 2.49 and 4 at 2.52 Å) and 4 La at 3.36 Å", "Ag": "4 Ge at 2.61 Å, 4 Pd at 3.11 Å and 4 La at 3.41 Å", "Ge1 and Ge2": "4 Pd at 2.52 Å, 4 Ge at 3.11 Å and 4 La at 3.35 Å", "Ge3": "3 Pd (1 at 2.49 and 2 at 2.61 Å), 2 Ag at 2.61 Å and 4 La at 3.33 Å"}, "shortest_distances_of_other_pairs_Å": {"Pd–Pd": 3.97}, "lowest_mixture_of_other_formulas": [{"formula": "LaPd2Ge2", "space_group": "I4/mmm", "share_of_atoms": 0.5, "formation_energy_eV_per_atom": -0.886, "structure_is_from": "the Materials Project"}, {"formula": "LaPdGe2", "space_group": "Cmcm", "share_of_atoms": 0.4, "formation_energy_eV_per_atom": -0.885, "structure_is_by_analogy": true}, {"formula": "Ag", "share_of_atoms": 0.1}], "energy_above_that_mixture_meV_per_atom": 17}, "structure": {"cell": {"a": 4.395, "c": 10.265}, "sites": [["La", "2g", 0, 0.5, 0.2542], ["Pd", "1a", 0, 0, 0], ["Pd", "2g", 0, 0.5, 0.6205], ["Ag", "1b", 0.5, 0.5, 0], ["Ge", "1c", 0.5, 0.5, 0.5], ["Ge", "1d", 0, 0, 0.5], ["Ge", "2g", 0, 0.5, 0.8628]], "relaxed_in": "r²SCAN", "before_relaxation": {"source": "a calculated one from the Alexandria database", "space_group": "P-4m2", "cell": {"a": 4.413, "c": 10.351}, "sites": [["La", "2g", 0, 0.5, 0.2534], ["Pd", "1a", 0, 0, 0], ["Pd", "2g", 0, 0.5, 0.6222], ["Ag", "1b", 0.5, 0.5, 0], ["Ge", "1c", 0.5, 0.5, 0.5], ["Ge", "1d", 0, 0, 0.5], ["Ge", "2g", 0, 0.5, 0.8621]]}}, "notes_on_the_results": {"notes": ["No lower state came from starting with parallel or opposed spins."]}, "run_times": {"relaxation_and_ground_state": ["The learned potential PET-MAD, first guess at the structure, which DFT may not use (10 atoms): 11 s on 4 vCPUs (AMD EPYC).", "r²SCAN single point, 9 runs (10 atoms): from 11 s (192 k-points, light settings) to 30 s (192 k-points, spin-polarised, light settings) on 4 vCPUs (AMD EPYC), summing to 3.0 min.", "r²SCAN single point, 3 runs (20 atoms, spin-polarised, light settings): from 20 s (98 k-points) to 28 s (96 k-points) on 16 vCPUs (AMD EPYC), summing to 69 s.", "r²SCAN relaxation (10 atoms, 196 k-points, 4 steps): 23 s on 4 vCPUs (AMD EPYC).", "r²SCAN relaxation (10 atoms, 432 k-points, 4 steps): 16 s on 16 vCPUs (AMD EPYC).", "r²SCAN single point with band energies (10 atoms, 256 k-points, bands at 115 k-points): 14 s on 16 vCPUs (AMD EPYC).", "Together these used 41 vCPU-minutes."]}}